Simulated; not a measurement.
{"formula": "ZrCo6As4", "space_group": "P-6m2", "property": "magnetic moments under pressure", "method": {"name": "r²SCAN, from cells of slightly less and more volume with the shape and atoms relaxed, at 0 K", "program": "dft", "known_error": "In our tests of r²SCAN on three strongly magnetic metals, the net moment's fall with pressure was within 12% of the measured one in two of them, but three times too small in YFe₂, and in 29 crystals whose d ln m/d ln V was 1 or more, another meta-GGA found no magnetic order in half, and typically differed by a factor of two in the rest."}, "notes": ["The remaining notes are on the crystal's structure and ground state.", "r²SCAN puts the magnetic metals Cr, Fe and Co too low in energy beside many of their compounds, so one that has been made can seem unstable, most of all where that element is among its competing phases.", "r²SCAN can give a metal moments that are too large, or that the real one lacks, and can choose the wrong order."], "caution": "The crystal's structure or ground state is in some doubt; see the notes after the results.", "structure": {"cell": {"a": 6.748, "c": 3.624}, "sites": [["Zr", "1a", 0, 0, 0], ["Co", "3j", 0.5335, 0.4665, 0], ["Co", "3k", 0.2005, 0.7995, 0.5], ["As", "1c", "1/3", "2/3", 0], ["As", "3k", 0.8131, 0.1869, 0.5]], "relaxed_in": "r²SCAN", "starting_structure": "a calculated one from the Alexandria database"}, "values": {"log_moment_slope_with_log_volume": 2.25, "hydrostatic_bulk_modulus_GPa": 168}, "ground_state": {"method": "r²SCAN", "program": "dft", "energy_above_hull_meV_per_atom": 61, "magnetic_order": "antiferromagnetic", "kind_of_order_is_decided_in_this_method": false}, "notes_on_the_results": {"notes": ["With 2% less and more volume (steps of 0.02 in ln V), and the shape and atoms relaxed, in the same magnetic order, the pressure changes by +3.55 and −3.16 GPa, which is a bulk modulus of 168 GPa. Each 1% of volume changes a by 0.31% and c by 0.37%.", "The integral of the spin density's size, which is 0.57 μB per atom, changes by −4.38% when squeezed and by +4.64% when stretched, so d ln m/d ln V is 2.25.", "The remaining notes are on the crystal's structure and ground state.", "The magnetic order is undecided, since the lowest states are too close to rank with confidence.", "In its magnetic order, a distortion shifts atoms by up to 0.01 Å, which is averaged out in the structure that is given."]}, "run_times": {"this_property": ["r²SCAN relaxation in a fixed cell, 6 runs (22 atoms, 300 k-points, spin-polarised): from 65 s (2 steps) to 2.1 min (5 steps) on 16 vCPUs (AMD EPYC), summing to 9.6 min."]}}